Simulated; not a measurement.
{"formula": "Y2InN", "space_group": "Cmcm", "property": "magnetic ground state among collinear orders", "method": {"name": "r²SCAN", "program": "dft", "known_error": "On metals with no moment on V to Ni or in an f shell in our tests, it told rightly whether a magnet has a net moment or is an antiferromagnet in 4 of 7, gave moments to 7 of 18 that have no magnetic order, and made weak magnets' moments several times too large. Its competing phases and elements may have used one too. Put on one zero, their energies agreed within 0.13 meV per atom in nine of ten, but about one magnetic run in fifty ended in another state."}, "notes": ["The moments are spins alone, and a site's is that within a sphere whose radius is about 0.4 of its atom's shortest bond.", "A label such as Y1 counts that element's sites, in the structure's order.", "r²SCAN can give a metal moments that are too large, or that the real one lacks, and can choose the wrong order."], "caution": "Some of these results are doubtful; see the notes after them.", "structure": {"cell": {"a": 3.535, "b": 19.253, "c": 4.822}, "sites": [["Y", "4c", 0, 0.114, 0.25], ["Y", "4c", 0, 0.288, 0.25], ["In", "4c", 0, 0.4573, 0.25], ["N", "4c", 0, 0.7007, 0.25]], "relaxed_in": "r²SCAN", "starting_structure": "a calculated one from the Alexandria database"}, "values": {"magnetic_order": "ferromagnetic", "kind_of_order_is_decided_in_this_method": false, "net_moment_μB_per_formula_unit": 0.61, "magnetisation_T": 0.086, "site_moments_μB": {"Y1": 0.07, "Y2": 0.09}, "spin_polarisation_at_fermi_level_percent": -4, "list_of_orders": [{"order": "parallel spins", "energy_meV_per_magnetic_atom": 0}, {"order": "no moments", "energy_meV_per_magnetic_atom": 27}]}, "ground_state": {"method": "r²SCAN", "program": "dft", "energy_above_hull_meV_per_atom": 76}, "notes_on_the_results": {"notes": ["By their coarse meshes of k-points, the list's energies can be several meV off.", "The polarisation is averaged over about 0.1 eV, and is negative since it favours the minority spin.", "The magnetic order is undecided, since a rougher run with opposed spins, which are slight within the atomic spheres, ended near or below parallel spins and wasn't followed up. The values are for the lowest of the other states. The pairs that N bridges at over 140° are Y–N–Y at 4.82 Å (170°) and 4.87 Å (180°).", "No state is clearly lower than this one, of those found from eight collinear starts. The list's distances and energies, per Y, are from rougher runs with fewer k-points, on the structure relaxed from parallel spins. With the two compared states relaxed and with the full k-points, the best other state lies 31 meV per Y higher. Most of the moment lies outside the spheres of the atoms that count as magnetic, so these energies aren't couplings between those atoms' spins. One rougher run, whose opposed spins are slight within the atomic spheres, ended 1.2 meV per Y below parallel spins, and isn't counted among the other states. So their lead may be smaller."]}}